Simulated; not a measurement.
{"formula": "Pb2NbO2(SeO3)2Cl", "space_group": "P2_1", "property": "an insulator's quasiparticle gap, as photoemission measures it", "method": {"name": "G₀W₀, starting from the crystal as relaxed in r²SCAN", "program": "dft", "settings": {"start": "PBE"}, "as_run": ["G₀W₀ from PBE, by the DFT code, on the structure that r²SCAN relaxed in the DFT code, with the screening's full dependence on frequency and without spin–orbit coupling or phonons."], "by_quantity": ["band gap, least direct gap: G₀W₀ from PBE"], "in_general": "One step of many-body perturbation theory corrects a starting functional's band edges for screened exchange and correlation. Excitons, phonons and spin–orbit coupling, which usually lower absorption edges, are left out. Started from r²SCAN it averaged 0.1 eV above 24 simple solids' measured gaps, and started from HSE06 0.3, scattering by 0.2. From r²SCAN, shallow filled d levels left gaps too narrow, by 1.4 eV in CuCl and 0.5 in ZnO, probably partly because our basis is incomplete. The DFT code calculates the quasiparticle levels. Our own scripts extrapolate them in plane waves and k-points, interpolate the corrections onto the crystal's denser bands, and for heavy atoms may estimate spin–orbit coupling from its effect in r²SCAN.", "caveats": ["One step of GW depends on its start. From PBE it usually leaves gaps too narrow, most with shallow filled d levels, or where it more than doubles PBE's gap."]}, "notes": ["G₀W₀ from PBE, by the DFT code, on the structure that r²SCAN relaxed in the DFT code, with the screening's full dependence on frequency and without spin–orbit coupling or phonons."], "caution": "Some of these results are doubtful; see the notes after them.", "structure": {"cell": {"a": 8.656, "b": 5.429, "c": 10.803, "beta": 112.31}, "sites": [["Pb", "2a", 0.1837, 0, 0.202], ["Pb", "2a", 0.3122, 0.4523, 0.5213], ["Nb", "2a", 0.342, 0.4465, 0.9302], ["Se", "2a", 0.1142, 0.9479, 0.7932], ["Se", "2a", 0.483, 0.4443, 0.2715], ["Cl", "2a", 0.1421, 0.9306, 0.4523], ["O", "2a", 0.0918, 0.3998, 0.2654], ["O", "2a", 0.1262, 0.2184, 0.8807], ["O", "2a", 0.1759, 0.7344, 0.923], ["O", "2a", 0.3185, 0.3815, 0.1267], ["O", "2a", 0.3289, 0.505, 0.7648], ["O", "2a", 0.421, 0.6967, 0.3339], ["O", "2a", 0.4383, 0.2198, 0.3672], ["O", "2a", 0.4695, 0.1415, 0.9637]], "relaxed_in": "r²SCAN", "starting_structure": "a measured one from the Crystallography Open Database"}, "values": {"band_gap_by_G₀W₀_from_PBE_in_eV": 4.31, "least_direct_gap_by_G₀W₀_from_PBE_in_eV": 4.39, "excess_of_the_least_direct_gap_over_the_band_gap_by_G₀W₀_from_PBE_in_eV": 0.08}, "notes_on_the_results": {"notes": ["Band gap by G₀W₀: 4.31 eV, indirect, from a point near k = (0, 0.33, 0.5) to Γ. The least direct gap is 4.39 eV, at the zone-boundary point k = (0, 0, 0.5). Here k is in the reciprocal axes of the conventional cell.", "In PBE, G₀W₀'s two edge states lie 2.45 eV apart. With bare exact exchange in place of PBE's exchange and correlation they would lie 12.1 eV apart, so screening takes back 7.8 eV. The quasiparticles' weights Z are 0.76 at the top and 0.77 at the bottom.", "Convergence: 16 k-points, with the screening and the empty bands cut off at 100 eV, give an unconverged 4.12 eV. Extrapolating the mesh, from 4 and 16 points, changes that by −0.01 eV. Extrapolating the basis, by runs with harder PAW files and cutoffs of up to 260 eV on a coarser mesh, and by a remainder that is fitted to higher cutoffs in small cells, changes it by +0.20 eV. An edge lies between the mesh's points, where the correction is interpolated. The numerical error is about ±0.06 eV, mostly from the basis.", "Spin–orbit coupling changes r²SCAN's gap by under 0.02 eV."], "on_the_method": {"caveats": ["An edge lies between the mesh's points, where the correction is interpolated. The numerical error is about ±0.06 eV, mostly from the basis."], "uncertainty_of_the_calculation": {"band gap": "0.06 eV"}}}, "run_times": {"this_calculation": ["G₀W₀@PBE quasiparticle energies with their ground state, 3 runs (28 atoms): from 2.2 min (2 k-points, 1,194 bands, 100 eV screening cutoff) to 17 min (2 k-points, 1,291 bands, 105 eV screening cutoff) on 4 vCPUs (AMD EPYC), summing to 27 min.", "G₀W₀@PBE quasiparticle energies with their ground state, 2 runs (28 atoms): 13 min (16 k-points, 1,194 bands, 100 eV screening cutoff) and 14 min (2 k-points, 4,615 bands, 260 eV screening cutoff) on 60 vCPUs (AMD EPYC).", "G₀W₀@PBE quasiparticle energies with their ground state (28 atoms, 2 k-points, 2,404 bands, 165 eV screening cutoff): 5.1 min on 16 vCPUs (AMD EPYC).", "r²SCAN single point with band energies, 2 runs (28 atoms, 24 k-points): 16 s (bands at 3 k-points) and 17 s (bands at 2 k-points) on 4 vCPUs (AMD EPYC).", "r²SCAN+SOC single point with band energies (28 atoms, 24 k-points, with a search for the band edges over many further k-points): 89 s on 16 vCPUs (Intel Xeon).", "Together these used 31 vCPU-hours."]}}